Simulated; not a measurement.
{"formula": "CaVO(AsO4)", "space_group": "P2_1", "property": "refractive index and optical absorption", "method": {"name": "r²SCAN by independent particles, moved to HSE06's gap, without excitons, local fields, phonons or spin–orbit coupling", "program": "dft", "known_error": "We have no test on magnets, and in our tests on 54 other crystals with direct gaps over 1.2 eV, it missed the refractive index measured below the gap by 3% on average."}, "notes": ["HSE06 can hold up moments and open a false gap in a compound that is really a metal, as many with one d electron or a mixed valence are.", "The onsets share the error of HSE06's gap. In our tests on seven magnetic oxides of Ti or V, HSE06's gap was 0.9 to 2.2 eV wider than the measured one.", "Coordinates of k are in the reciprocal axes of the conventional cell.", "The remaining notes are on the crystal's structure and ground state.", "r²SCAN can choose the wrong magnetic order, or give one to a crystal that really has none."], "caution": "Some of these results are doubtful; see the notes after them.", "structure": {"cell": {"a": 5.813, "b": 8.948, "c": 7.577, "beta": 89.85}, "sites": [["Ca", "2a", 0.2249, 0, 0.1554], ["Ca", "2a", 0.272, 0.8303, 0.6667], ["V", "2a", 0.0145, 0.6578, 0.2576], ["V", "2a", 0.508, 0.1667, 0.7554], ["As", "2a", 0.232, 0.462, 0.5998], ["As", "2a", 0.2691, 0.3595, 0.0946], ["O", "2a", -0.0003, 0.3488, 0.5792], ["O", "2a", 0.0153, 0.4494, 0.1251], ["O", "2a", 0.1647, 0.581, 0.7627], ["O", "2a", 0.2428, 0.2481, 0.9128], ["O", "2a", 0.2456, 0.7518, 0.1173], ["O", "2a", 0.2565, 0.0858, 0.6377], ["O", "2a", 0.2579, 0.5763, 0.4183], ["O", "2a", 0.3392, 0.2424, 0.2589], ["O", "2a", 0.4902, 0.3752, 0.622], ["O", "2a", 0.4936, 0.4801, 0.081]], "relaxed_in": "r²SCAN", "starting_structure": "a calculated one from the Materials Project"}, "values": {"refractive_index_at_long_wavelengths": 2.16, "electronic_permittivity": 4.68, "refractive_index_at_589_nm": 2.89, "refractive_index_at_589_nm_by_polarisation": {"along c": 1.85, "along b": 1.89, "along a": 4.25}, "birefringence_at_long_wavelengths": 0.907, "birefringence_at_589_nm": 2.403, "abbe_number": null, "onset_of_direct_absorption_at_1_per_μm_eV": 2.33, "onset_above_band_gap_eV": 0.1, "onset_of_direct_absorption_at_10_per_μm_eV": 2.33, "direct_absorption_at_589_nm_per_μm": 0, "efficiency_of_an_ideal_solar_cell_0.5_μm_thick_by_direct_absorption_percent": 15.0}, "ground_state": {"method": "r²SCAN", "program": "dft", "energy_above_hull_meV_per_atom": 111, "magnetic_order": "ferromagnetic", "kind_of_order_is_decided_in_this_method": false}, "notes_on_the_results": {"notes": ["Every transition is moved up by 1.98 eV, which makes the least direct gap 2.33 eV, as in HSE06. The band gap in HSE06 is 2.23 eV, and without a phonon or the flip of a spin nothing is absorbed between the two.", "The transition across r²SCAN's least direct gap, at the zone-boundary point k = (0.5, 0, 0.5), is weak: its Kane energy 2|p|²/m is 0.31 eV, as a mean over polarisations. That is summed over the 2 transitions within about 0.03 eV of the lowest. No transition at that point up to 3.0 eV higher has a mean Kane energy of 1 eV. But absorption is strong just above that gap, so the transition across the least direct gap doesn't describe the edge.", "Some polarisation reaches 1 per μm at 2.33 eV, and at 2.77 eV all of them do, a spread of 0.45 eV. The first polarisation lies along a and the last nearly perpendicular to the ab plane, 84° apart.", "Up to 9 eV, the mean ε₂, smoothed by 0.1 eV, has peaks of 5.6 at 3.2 eV, 0.40 at 4.4 eV and 1.2 at 6.2 eV.", "The mean index doesn't rise from 656 nm to 486, where it is 2.55 and 0.93, so it has no Abbe number.", "Sunlight (AM1.5G) offers 10.1 mA/cm² above the band gap of 2.23 eV, of which a film 500 nm thick on a mirror, with no reflection at its front, absorbs 8.5 by direct transitions. With only the radiative loss of a perfect absorber with that gap, a film's efficiency would be 15.0%. That is as uncertain as the absorption near the edge.", "The shift exceeds the gap that it corrects, so the strength of the absorption near the edge is uncertain. Where that absorption is strong, the index is uncertain too, even at long wavelengths. In a magnet one shift for all transitions is crude, and those within an ion's own shell, which colour many such crystals, are missing.", "The remaining notes are on the crystal's structure and ground state.", "The magnetic order is undecided, since the lowest states are too close to rank with confidence.", "Without a U, the gap in r²SCAN of a compound with moments on an open d shell can be several times too narrow."]}, "run_times": {"this_property": ["HSE06 single point with band energies (32 atoms, 24 k-points, bands at 5 k-points, spin-polarised): 7.4 min on 16 vCPUs (Intel Xeon).", "r²SCAN single point with independent-particle optics (32 atoms, 120 k-points, 60-point k-mesh for the optics, 269 bands, k·p interpolation between the k-points, spin-polarised): 3.0 min on 16 vCPUs (AMD EPYC).", "r²SCAN single point with independent-particle optics (32 atoms, 120 k-points, 1 k-point for the optics, 77 empty bands, spin-polarised): 2.5 min on 16 vCPUs (AMD EPYC).", "Together these used 3.4 vCPU-hours."]}}